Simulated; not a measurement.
{"material": "Cu(001) on Ti-ended PbTiO₃(100) (tetragonal perovskite structure)", "family": "metal films on oxides and halides", "design": {"metal": "Cu(001)", "substrate": "PbTiO3(100):Ti"}, "interface": "Cu(001) on Ti-ended PbTiO₃(100) (tetragonal perovskite structure)", "metal_structure": "fcc", "model": "A clean film on a clean face, at 0 K. It is strained to a common cell with at least six of its atoms to a layer, and never to a smaller one or a multiple of that, even where the two lattices match, so it usually meets the face at many different sites. The work of adhesion is the work to part them, or twice the metal's surface energy if that is less. The contact angle follows from it by the Young–Dupré equation.", "method": "r²SCAN+rVV10 with PAW at 450 eV, in the DFT code. The learned potential PET-MAD searched for the face's reconstruction and the film's placing, and DFT relaxed the lowest that it found, with the ceramic's lower half held and the film's outer layers rigid. There is no dipole correction. Each material's crystal and surface energy, and an insulator's band edges, were calculated once beforehand, and aren't among this design's timed runs.", "check_against_measurements": {"summary": "The work of adhesion was compared with published wetting, mostly read at second hand (Harding 1970, Ogino 1973, Li 1992, Gladkikh 2015, and others). Nearly all is of liquid drops, whose works were divided by 0.78, the median ratio of the liquids' measured tensions to the calculated surface energies. On 46 pairs, changes were 0.73 J/m² off, against 0.84 for predicting none, but changes of substrate alone were no better than predicting none, and Fe, Co and Ni on silica came out about 1 J/m² too low. So the least change is supported only for a change of metal. A single contact angle, fitted to all pairs, does better, at 0.60. Pairs that reacted in the laboratory were left out, though some are allowed here, such as Ti on MgO. The angle was not scored, and the height and the barrier are unchecked. Three pairs that were found later, on Y₂O₃ and BaTiO₃, were missed by 0.4 to 0.6 J/m², and leave those figures nearly as they are. Only 16 of the listed crystals were compared, so the rest are unchecked, as are films of Sb, Bi and compounds.", "properties": {"work of adhesion": {"bar": "missed, with an error in a change of 0.73 J/m² where at most 0.45 was allowed, and 73% of signs right where 80% were needed", "least_change_taken_as_resolved": "0.8 J/m²"}}, "failed": {"a work of adhesion's change between two substrates": "an error in a change of 0.68 J/m², against a bar of 0.45 and 0.60 for predicting no change"}}, "warnings": ["This face's ending names its highest atoms, or an ionic crystal's highest cation, which needn't make up its whole outer plane.", "A barrier below about 1 eV may be no barrier at all, since r²SCAN's Fermi level stops near its own conduction edge, which lies up to 0.8 eV below HSE06's.", "There is no Hubbard U, and no spin unless the metal is a magnet, so electrons that pass to the oxide's cations are poorly described.", "There is no spin–orbit coupling, which weakens the bonds of metallic bismuth, and lowers the conduction edge of a compound of lead or bismuth."], "work_of_adhesion_J_per_m2": 1.27, "work_to_part_J_per_m2": 1.27, "work_to_part_before_sides_relax_J_per_m2": 1.73, "work_to_part_by_PET_MAD_J_per_m2": 0.86, "given_back_as_sides_relax_J_per_m2": {"film": 0.19, "ceramic": 0.28}, "contact_angle_degrees": 112, "metal_surface_energy_J_per_m2": 2.02, "ceramic_surface_energy_mean_of_both_faces_J_per_m2": 1.07, "first_layer_above_highest_ceramic_atom_angstrom": 2.0, "first_layer_to_nearest_ceramic_atom": {"Cu–Ti": {"least_angstrom": 2.52, "mean_angstrom": 2.77, "film_atoms": 13, "film_atoms_near_the_least": 10, "near_means_within_angstrom": 0.35}, "Cu–O": {"least_angstrom": 2.01, "mean_angstrom": 2.3, "film_atoms": 13, "film_atoms_near_the_least": 10, "near_means_within_angstrom": 0.35}, "Cu–Pb": {"least_angstrom": 4.04, "mean_angstrom": 4.37, "film_atoms": 13, "film_atoms_near_the_least": 10, "near_means_within_angstrom": 0.35}}, "in_the_top_angstrom_of_a_cell_of_the_bare_face": "2 O and 1 Ti", "area_angstrom2": 81.7, "film_principal_strains": [0.0233, -0.0319], "angle_as_laid_between_film_shortest_in_plane_bond_and_face_shortest_repeat_degrees": 22.2, "k_mesh": [5, 2, 1], "electron_barrier_with_HSE06_edges_eV": 0.55, "ceramic_HSE06_gap_on_its_mesh_eV": 2.93, "barrier_range_over_the_middle_atoms_eV": 0.21, "barrier_definition": "The bulk's HSE06 conduction edge, lined up on the electrostatic potential at the slab's middle atoms, less the slab's r²SCAN+rVV10 Fermi level. The range is the span of those atoms' line-ups. That span is between single sites of a thin, relaxed slab, and isn't the mean's error. In 173 test designs the innermost atoms alone moved the mean by at most about 0.25 eV.", "bulk_HSE06_and_r2SCAN_edges_seconds_on_16_CPUs": 9, "crystals": ["PbTiO₃ is indexed in P4mm, with a = 3.874 Å, c = 4.215 Å, as DFT relaxed it. It started from the Crystallography Open Database's entry 2107521, which PET-MAD relaxed first."], "structure_relaxed_by_PET_MAD": {"cell_angstrom": [[3.874, 4.215, 0.0], [-11.623, 8.43, 0.0], [0.0, 0.0, 28.25]], "elements": ["Ti", "Ti", "Ti", "Ti", "Ti", "O", "O", "O", "O", "O", "O", "O", "O", "O", "O", "Pb", "Pb", "Pb", "Pb", "Pb", "O", "O", "O", "O", "O", "Ti", "Ti", "Ti", "Ti", "Ti", "O", "O", "O", "O", "O", "O", "O", "O", "O", "O", "Pb", "Pb", "Pb", "Pb", "Pb", "O", "O", "O", "O", "O", "Ti", "Ti", "Ti", "Ti", "Ti", "O", "O", "O", "O", "O", "O", "O", "O", "O", "O", "Pb", "Pb", "Pb", "Pb", "Pb", "O", "O", "O", "O", "O", "Cu", "Cu", "Cu", "Cu", "Cu", "Cu", "Cu", "Cu", "Cu", "Cu", "Cu", "Cu", "Cu", "Cu", "Cu", "Cu", "Cu", "Cu", "Cu", "Cu", "Cu", "Cu", "Cu", "Cu", "Cu", "Cu", "Cu", "Cu", "Cu", "Cu", "Cu", "Cu", "Cu", "Cu", "Cu", "Cu", "Cu", "Cu", "Cu", "Cu", "Cu", "Cu", "Cu", "Cu", "Cu", "Cu", "Cu", "Cu", "Cu", "Cu", "Cu", "Cu"], "positions_angstrom": [[-5.812, 6.508, 15.091], [-1.906, 2.55, 15.093], [-1.88, 6.637, 15.139], [-5.802, 10.591, 15.14], [1.889, 2.012, 15.129], [-6.055, 4.721, 15.206], [1.808, 5.007, 15.317], [-1.577, 4.85, 15.192], [-5.577, 8.796, 15.163], [-9.992, 8.68, 15.213], [-7.766, 6.926, 15.21], [0.061, 7.238, 15.253], [-3.855, 6.543, 15.219], [-7.821, 10.576, 15.273], [0.057, 2.635, 15.249], [-7.756, 8.404, 13.231], [-3.85, 4.351, 13.188], [-3.846, 8.49, 13.211], [-0.041, -0.076, 13.236], [0.163, 4.357, 13.396], [-5.828, 6.8, 13.213], [-1.921, 2.713, 13.224], [-1.896, 6.908, 13.248], [-5.861, 10.969, 13.252], [1.922, 2.542, 13.279], [-5.802, 6.489, 11.234], [-1.904, 2.303, 11.255], [-1.906, 6.505, 11.245], [-5.828, 10.674, 11.243], [1.903, 2.241, 11.251], [-5.819, 4.719, 11.268], [1.973, 4.749, 11.331], [-1.906, 4.748, 11.285], [-5.832, 8.907, 11.275], [-9.732, 8.904, 11.315], [-7.77, 6.833, 11.301], [0.019, 6.891, 11.296], [-3.868, 6.84, 11.294], [-7.767, 11.041, 11.3], [0.019, 2.639, 11.278], [-7.749, 8.407, 9.332], [-3.874, 4.192, 9.332], [-3.874, 8.407, 9.332], [-7.749, 12.622, 9.332], [0.0, 4.192, 9.332], [-5.812, 6.824, 9.332], [-1.937, 2.609, 9.332], [-1.937, 6.824, 9.332], [-5.812, 11.039, 9.332], [1.937, 2.609, 9.332], [-5.812, 6.447, 7.343], [-1.937, 2.232, 7.343], [-1.937, 6.447, 7.343], [-5.812, 10.662, 7.343], [1.937, 2.232, 7.343], [-5.81, 4.669, 7.339], [1.939, 4.669, 7.339], [-1.935, 4.669, 7.339], [-5.81, 8.884, 7.339], [-9.684, 8.884, 7.339], [-7.748, 6.845, 7.377], [0.0, 6.845, 7.377], [-3.874, 6.845, 7.377], [-7.748, 11.06, 7.377], [0.0, 2.63, 7.377], [-7.752, 8.214, 5.5], [-3.878, 3.999, 5.5], [-3.878, 8.214, 5.5], [-7.752, 12.429, 5.5], [-0.003, 3.999, 5.5], [-5.811, 6.834, 5.501], [-1.937, 2.619, 5.501], [-1.937, 6.834, 5.501], [-5.811, 11.049, 5.501], [1.937, 2.619, 5.501], [-8.07, 9.629, 17.285], [-9.128, 11.795, 17.473], [-4.028, 6.103, 17.237], [-5.171, 8.349, 17.201], [-5.875, 10.588, 17.693], [-10.498, 8.608, 17.252], [0.093, 2.467, 17.271], [-1.057, 4.667, 17.207], [-1.745, 6.923, 17.687], [-6.425, 4.9, 17.252], [-7.486, 7.19, 17.219], [1.502, 5.52, 17.356], [-3.403, 3.6, 17.227], [-8.937, 8.011, 19.166], [-9.926, 10.193, 19.122], [-4.836, 4.415, 19.161], [-5.755, 6.633, 19.024], [-6.634, 8.857, 19.173], [-7.549, 11.207, 19.222], [-0.632, 0.833, 19.107], [-1.608, 3.043, 19.054], [-2.538, 5.255, 19.155], [-3.463, 7.61, 19.155], [-4.164, 9.865, 19.152], [0.735, 4.003, 19.13], [-0.038, 6.267, 19.175], [-8.278, 9.551, 20.969], [-9.172, 11.821, 20.969], [-4.106, 5.985, 20.969], [-5.0, 8.254, 20.969], [-5.894, 10.524, 20.969], [-10.662, 8.579, 20.969], [0.067, 2.418, 20.969], [-0.827, 4.688, 20.969], [-1.721, 6.957, 20.969], [-6.49, 5.012, 20.969], [-7.384, 7.282, 20.969], [1.557, 5.66, 20.969], [-3.212, 3.715, 20.969], [-9.023, 7.93, 22.75], [-9.917, 10.2, 22.75], [-4.851, 4.364, 22.75], [-5.745, 6.633, 22.75], [-6.639, 8.903, 22.75], [-7.533, 11.172, 22.75], [-0.678, 0.797, 22.75], [-1.572, 3.067, 22.75], [-2.466, 5.336, 22.75], [-3.361, 7.606, 22.75], [-4.255, 9.875, 22.75], [0.812, 4.039, 22.75], [-0.082, 6.309, 22.75]]}, "structure_relaxed_by_DFT": {"cell_angstrom": [[3.874, 4.215, 0.0], [-11.623, 8.43, 0.0], [0.0, 0.0, 28.25]], "elements": ["Ti", "Ti", "Ti", "Ti", "Ti", "O", "O", "O", "O", "O", "O", "O", "O", "O", "O", "Pb", "Pb", "Pb", "Pb", "Pb", "O", "O", "O", "O", "O", "Ti", "Ti", "Ti", "Ti", "Ti", "O", "O", "O", "O", "O", "O", "O", "O", "O", "O", "Pb", "Pb", "Pb", "Pb", "Pb", "O", "O", "O", "O", "O", "Ti", "Ti", "Ti", "Ti", "Ti", "O", "O", "O", "O", "O", "O", "O", "O", "O", "O", "Pb", "Pb", "Pb", "Pb", "Pb", "O", "O", "O", "O", "O", "Cu", "Cu", "Cu", "Cu", "Cu", "Cu", "Cu", "Cu", "Cu", "Cu", "Cu", "Cu", "Cu", "Cu", "Cu", "Cu", "Cu", "Cu", "Cu", "Cu", "Cu", "Cu", "Cu", "Cu", "Cu", "Cu", "Cu", "Cu", "Cu", "Cu", "Cu", "Cu", "Cu", "Cu", "Cu", "Cu", "Cu", "Cu", "Cu", "Cu", "Cu", "Cu", "Cu", "Cu", "Cu", "Cu", "Cu", "Cu", "Cu", "Cu", "Cu", "Cu"], "positions_angstrom": [[-5.809, 6.481, 15.071], [-1.893, 2.535, 15.063], [-1.866, 6.597, 15.128], [-5.814, 10.569, 15.13], [1.894, 1.97, 15.103], [-6.065, 4.7, 15.2], [1.804, 5.006, 15.302], [-1.56, 4.82, 15.173], [-5.564, 8.776, 15.147], [-9.984, 8.643, 15.22], [-7.755, 6.904, 15.195], [0.066, 7.218, 15.237], [-3.85, 6.504, 15.192], [-7.811, 10.538, 15.216], [0.064, 2.596, 15.215], [-7.758, 8.384, 13.25], [-3.856, 4.344, 13.198], [-3.853, 8.474, 13.244], [-0.045, -0.093, 13.23], [0.15, 4.328, 13.355], [-5.823, 6.794, 13.194], [-1.912, 2.724, 13.197], [-1.889, 6.903, 13.231], [-5.842, 10.978, 13.227], [1.929, 2.55, 13.249], [-5.801, 6.484, 11.232], [-1.905, 2.307, 11.254], [-1.909, 6.506, 11.252], [-5.819, 10.672, 11.25], [1.912, 2.238, 11.257], [-5.811, 4.712, 11.248], [1.981, 4.748, 11.322], [-1.905, 4.744, 11.27], [-5.822, 8.902, 11.258], [-9.732, 8.901, 11.294], [-7.763, 6.828, 11.273], [0.022, 6.881, 11.273], [-3.867, 6.83, 11.274], [-7.765, 11.036, 11.276], [0.02, 2.65, 11.256], [-7.749, 8.407, 9.332], [-3.874, 4.192, 9.332], [-3.874, 8.407, 9.332], [-7.749, 12.622, 9.332], [0.0, 4.192, 9.332], [-5.812, 6.824, 9.332], [-1.937, 2.609, 9.332], [-1.937, 6.824, 9.332], [-5.812, 11.039, 9.332], [1.937, 2.609, 9.332], [-5.812, 6.447, 7.343], [-1.937, 2.232, 7.343], [-1.937, 6.447, 7.343], [-5.812, 10.662, 7.343], [1.937, 2.232, 7.343], [-5.81, 4.669, 7.339], [1.939, 4.669, 7.339], [-1.935, 4.669, 7.339], [-5.81, 8.884, 7.339], [-9.684, 8.884, 7.339], [-7.748, 6.845, 7.377], [0.0, 6.845, 7.377], [-3.874, 6.845, 7.377], [-7.748, 11.06, 7.377], [0.0, 2.63, 7.377], [-7.752, 8.214, 5.5], [-3.878, 3.999, 5.5], [-3.878, 8.214, 5.5], [-7.752, 12.429, 5.5], [-0.003, 3.999, 5.5], [-5.811, 6.834, 5.501], [-1.937, 2.619, 5.501], [-1.937, 6.834, 5.501], [-5.811, 11.049, 5.501], [1.937, 2.619, 5.501], [-8.106, 9.623, 17.279], [-9.132, 11.788, 17.413], [-4.022, 6.09, 17.201], [-5.173, 8.328, 17.184], [-5.888, 10.567, 17.652], [-10.539, 8.581, 17.246], [0.097, 2.466, 17.225], [-1.067, 4.655, 17.198], [-1.75, 6.922, 17.647], [-6.44, 4.894, 17.234], [-7.498, 7.19, 17.19], [1.468, 5.501, 17.314], [-3.406, 3.591, 17.198], [-8.957, 7.992, 19.121], [-9.931, 10.189, 19.055], [-4.84, 4.406, 19.113], [-5.764, 6.624, 18.959], [-6.652, 8.852, 19.127], [-7.554, 11.208, 19.172], [-0.657, 0.82, 19.056], [-1.62, 3.029, 18.989], [-2.543, 5.256, 19.108], [-3.46, 7.606, 19.11], [-4.188, 9.858, 19.108], [0.739, 4.0, 19.092], [-0.058, 6.261, 19.133], [-8.288, 9.546, 20.9], [-9.182, 11.816, 20.9], [-4.116, 5.98, 20.9], [-5.01, 8.249, 20.9], [-5.904, 10.519, 20.9], [-10.672, 8.574, 20.9], [0.057, 2.413, 20.9], [-0.837, 4.683, 20.9], [-1.731, 6.952, 20.9], [-6.5, 5.007, 20.9], [-7.394, 7.277, 20.9], [1.547, 5.656, 20.9], [-3.221, 3.71, 20.9], [-9.033, 7.925, 22.68], [-9.927, 10.195, 22.68], [-4.861, 4.358, 22.68], [-5.755, 6.628, 22.68], [-6.649, 8.898, 22.68], [-7.543, 11.167, 22.68], [-0.688, 0.792, 22.68], [-1.582, 3.062, 22.68], [-2.476, 5.331, 22.68], [-3.37, 7.601, 22.68], [-4.264, 9.87, 22.68], [0.802, 4.034, 22.68], [-0.092, 6.304, 22.68]]}, "run_times": ["search of a film's placings with PET-MAD (127 atoms): 128 s on 16 vCPUs (AMD EPYC).", "r²SCAN+rVV10 relaxation of a slab, 5 runs (52 to 127 atoms): 69 to 447 s each on 16 vCPUs (AMD EPYC, Intel Xeon).", "r²SCAN+rVV10 levels of a slab (127 atoms): 237 s on 16 vCPUs (Intel Xeon)."]}